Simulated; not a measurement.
{"formula": "CeRh2Sn2", "space_group": "P4/nmm", "property": "plasma frequency and Fermi velocity", "method": {"name": "r²SCAN", "program": "The DFT code and BoltzTraP2 26.3.1", "known_error": "In our tests on 28 metals, its plasma frequencies missed the measured ones by 13% in the median and were mostly too high, most of all in the magnets Fe and FeSn, at 1.7 and 2.6 times the measured."}, "notes": ["BoltzTraP2 interpolated the bands from 4050 irreducible k-points. The sums over the Fermi surface are at 300 K, without spin–orbit coupling. The plasma frequency is Drude's, unscreened. All electrons are taken to have one mean free path λ, which isn't calculated. Correlations that make electrons heavier are left out.", "These are the figures of the magnetic order that is given, and can change much with that order.", "Where Ce's 4f states lie at the Fermi level, their correlation can make the real velocity and plasma frequency far lower.", "The remaining notes are on the crystal's structure and ground state.", "r²SCAN leaves the 4f electron of trivalent Ce at the Fermi level, which can make an insulator a metal. A partly filled 4f shell has several states in r²SCAN, and a calculation can end in one that is up to 0.1 eV per atom above the lowest.", "r²SCAN can give a metal moments that are too large, or that the real one lacks, and can choose the wrong order."], "caution": "The crystal's structure or ground state is in some doubt; see the notes after the results.", "values": {"plasma_frequency_eV": 3.46, "rms_fermi_velocity_1e5_m_per_s": 3.91, "resistivity_times_mean_free_path_1e-16_ohm_m2": 16.9, "lowest_plasma_frequency_eV": 2.4, "highest_plasma_frequency_eV": 3.89, "resistivity_times_mean_free_path_along_best_axis_1e-16_ohm_m2": 13.6, "resistivity_times_mean_free_path_along_worst_axis_1e-16_ohm_m2": 32.8}, "structure": {"origin_choice": 2, "cell": {"a": 4.493, "c": 10.657}, "sites": [["Ce", "2c", 0.25, 0.25, 0.2499], ["Rh", "2a", 0.75, 0.25, 0], ["Rh", "2c", 0.25, 0.25, 0.6314], ["Sn", "2b", 0.75, 0.25, 0.5], ["Sn", "2c", 0.25, 0.25, 0.8721]], "relaxed_in": "r²SCAN", "starting_structure": "a calculated one from the Materials Project"}, "ground_state": {"method": "r²SCAN", "program": "dft", "energy_above_hull_meV_per_atom": 0, "magnetic_order": "antiferromagnetic", "kind_of_order_is_decided_in_this_method": false}, "notes_on_the_results": {"notes": ["The plasma frequency is 3.89 eV in the ab plane and 2.40 along c, with a root mean square of 3.46. On their own k-mesh, these sums have 0.65 states per eV and atom at the Fermi level.", "The resistivity times λ is 13.6 × 10⁻¹⁶ Ω m² in the ab plane and 32.8 along c, with a harmonic mean of 16.9.", "The remaining notes are on the crystal's structure and ground state.", "The magnetic order is undecided, since the lowest states are too close to rank with confidence."]}, "run_times": {"this_property": ["r²SCAN single point with band energies, 27 runs (20 atoms, 256 k-points, spin-polarised): from 85 s (bands at 50 k-points) to 3.9 min (bands at 320 k-points) on 16 vCPUs (AMD EPYC), summing to 71 min.", "BoltzTraP2, band interpolation and Boltzmann transport, 5 runs (20 atoms, 24 bands): from 3 s (50 irreducible k-points) to 21 s (1,565 irreducible k-points) on 4 vCPUs (AMD EPYC), summing to 42 s.", "BoltzTraP2, band interpolation and Boltzmann transport (20 atoms, 24 bands, 4,050 irreducible k-points): 72 s on 32 vCPUs (AMD EPYC).", "Together these used 20 vCPU-hours."]}}